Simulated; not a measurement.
{"formula": "MgI2", "space_group": "P-3m1", "property": "surface energy and band edges", "of": {"face": "(1 0 -1 0)", "termination": "I, with Mg at 1.20 Å beneath it as cut"}, "method": {"name": "r²SCAN+rVV10 on a slab, with HSE06 for the band edges that are marked so", "program": "dft", "known_error": "In our tests on ten faces, ionisation energies were on average 0.4 eV off in HSE06 and 0.8 in r²SCAN, and up to 1.1 and 1.7 too low (MgO), and seven faces' affinities 0.3 and 0.4 eV off on average, and up to 0.9 and 1.2; the surface energy is untested."}, "notes": ["Layers, chains or molecules can stay where the learned potential left them, with forces under the limit, so the outer atoms' moves are unsure.", "The cut breaks 7.0 Mg–I (2.92 Å) bonds per nm², for the two new faces together.", "The slab is bare and stoichiometric. A learned potential (PET-OMat) chose its cut and starting positions, from which r²SCAN+rVV10 relaxed it, with its middle held. A reconstruction may have been missed.", "The remaining notes are on the crystal's structure and ground state.", "The gap of a halide in r²SCAN+rVV10 is typically 25 to 35% too narrow, by our tests.", "With spin–orbit coupling a gap in r²SCAN+rVV10 is usually too narrow, so it needn't be nearer the real one than the gap without."], "structure": {"cell": {"a": 4.154, "c": 6.881}, "sites": [["Mg", "1a", 0, 0, 0], ["I", "2d", "1/3", "2/3", 0.2425]], "relaxed_in": "r²SCAN+rVV10", "starting_structure": "a measured one from the Crystallography Open Database", "slab": {"atoms": 21, "thickness_A": 25.2, "surface_cell": {"a": 4.15, "b": 6.88, "gamma": 90.0}}}, "values": {"surface_energy_J_per_m2": 0.28, "ionisation_energy_eV": 6.95, "electron_affinity_eV": 2.87, "ionisation_energy_hse06_eV": 7.28, "electron_affinity_hse06_eV": 2.83, "gap_at_face_eV": 4.08, "tensile_surface_stress_averaged_over_directions_N_per_m": 0.3, "outer_atoms_move_out_from_slab_middle_A": {"I": 0.22}}, "ground_state": {"method": "r²SCAN+rVV10", "program": "dft", "energy_above_hull_meV_per_atom": 0, "magnetic_order": "none"}, "notes_on_the_results": {"notes": ["The values leave out spin–orbit coupling, which takes the crystal's gap from 4.08 to 3.75 eV, and can move both band edges."]}, "run_times": {"this_property": ["The learned potential PET-OMat, first guess at the structure, which DFT may not use (3 atoms): 6 s on 4 vCPUs (AMD EPYC).", "The learned potential PET-OMat, screening and relaxations of candidate slabs, 3 runs (at most 128 atoms): from 17 s (1 face) to 64 s (12 faces) on 16 vCPUs (AMD EPYC), summing to 99 s.", "r²SCAN+rVV10 relaxation in a fixed cell, 2 runs (16 k-points, cell with vacuum, 2 steps): 9 s (6 atoms) and 15 s (9 atoms) on 4 vCPUs (Intel Xeon).", "r²SCAN+rVV10 relaxation in a fixed cell, 4 runs (cell with vacuum): from 12 s (15 atoms, 12 k-points, 4 steps) to 23 s (21 atoms, 12 k-points, 2 steps) on 16 vCPUs (Intel Xeon), summing to 71 s.", "r²SCAN+rVV10 single point, 9 runs: from 6 s (3 atoms, 100 k-points) to 29 s (15 atoms, 6 k-points, cell with vacuum) on 4 vCPUs (Intel Xeon), summing to 2.0 min.", "r²SCAN+rVV10 single point, 3 runs (15 k-points, cell with vacuum): from 9 s to 26 s (both of those: 21 atoms) on 16 vCPUs (Intel Xeon), summing to 46 s.", "r²SCAN+rVV10 single point with band energies, 2 runs: 5 s (3 atoms, 75 k-points, bands at 1 k-point) and 17 s (9 atoms, 25 k-points, bands at 16 k-points, cell with vacuum) on 4 vCPUs (Intel Xeon).", "r²SCAN+rVV10 single point with band energies, 2 runs (21 atoms, 15 k-points, cell with vacuum): 45 s (bands at 26 k-points) and 48 s (bands at 35 k-points) on 16 vCPUs (Intel Xeon).", "HSE06 single point with band energies (3 atoms, 75 k-points, bands at 4 k-points): 8 s on 16 vCPUs (AMD EPYC).", "HSE06 single point, 3 runs (cell with vacuum): from 7 s (6 atoms, 9 k-points) to 56 s (15 atoms, 6 k-points) on 16 vCPUs (Intel Xeon), summing to 88 s.", "Together these used 2.0 vCPU-hours.", "These runs were for 3 cuts of its faces together."]}}